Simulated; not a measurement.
{"formula": "Na4PbCl6", "space_group": "Cmcm", "property": "orbital make-up of the electronic states", "method": {"name": "r²SCAN, with Löwdin's projections of the states", "program": "our DFT code", "known_error": "In our tests on 61 crystals, our DFT code and VASP agreed within 0.05 eV on a centre and 1 point on a share nine times in ten, but another choice of orbitals often changes a share by 10 to 60% of itself, and typically moves a centre by 0.1 eV, or by 0.3 for an early metal's d and 0.7 for a metal's p."}, "notes": ["Our DFT code projects the states on free atoms' orbitals, made orthogonal by Löwdin's method, and our own script averages over energy, so counts and shares are approximate.", "A shell's centre is the mean energy of the middle 80% of its filled states, over all its element's atoms, and its marks are the means around their 10% and 90% points. Its count includes its share of the bonds, so a formally empty shell has one too.", "Energies are from the valence-band top, and states are counted down to −17 eV. A shell may have gaps between its marks, so its centre is a mean and needn't be a level. Weight in a distant band can pull a mark far out, and the centre too.", "The shares of the highest filled and the lowest empty state are means over any states that are degenerate with them. Those within 0.3 eV can differ, since a flatter band nearby can outweigh that state.", "The rest of the states lies in shells that aren't named, such as most elements' outer s, or in no orbital, as between the atoms. Most metals' empty p shells aren't projected on, so their neighbours' counts and shares take in part of that weight.", "These states are calculated without spin–orbit coupling, which would split Pb 6p.", "The remaining notes are on the crystal's structure and ground state.", "Without spin–orbit coupling, the gap in r²SCAN of a halide of Tl or Pb is typically about 10% too narrow.", "With spin–orbit coupling a gap in r²SCAN is usually too narrow, so it needn't be nearer the real one than the gap without."], "structure": {"cell": {"a": 3.98, "b": 13.091, "c": 20.036}, "sites": [["Na", "8f", 0, 0.0946, 0.125], ["Na", "8f", 0, 0.3605, 0.0397], ["Pb", "4c", 0, 0.8424, 0.25], ["Cl", "4a", 0, 0, 0], ["Cl", "4c", 0, 0.1838, 0.25], ["Cl", "8f", 0, 0.2704, 0.5874], ["Cl", "8f", 0, 0.4506, 0.1633]], "relaxed_in": "r²SCAN", "starting_structure": "a calculated one from the Alexandria database"}, "values": {"filled_shells": {"Pb 6s": {"electrons_per_atom": 2.0, "centre_eV": -5.69, "lower_mark_eV": -6.6, "upper_mark_eV": -0.3}, "Pb 6p": {"electrons_per_atom": 1.2, "centre_eV": null, "lower_mark_eV": null, "upper_mark_eV": -1.5}, "Cl 3p": {"electrons_per_atom": 5.7, "centre_eV": -1.14, "lower_mark_eV": -2.2, "upper_mark_eV": -0.4}}, "shares_within_0.3_eV_of_the_valence_band_top_percent": {"Cl 3p": 84, "Pb 6s": 14, "the rest": 1}, "shares_within_0.3_eV_of_the_conduction_band_bottom_percent": {"Pb 6p": 74, "Cl 3p": 13, "the rest": 14}, "shares_of_the_highest_filled_state_percent": {"Cl 3p": 83, "Pb 6s": 16, "the rest": 1}, "shares_of_the_lowest_empty_state_percent": {"Pb 6p": 74, "Cl 3p": 11, "the rest": 15}}, "ground_state": {"method": "r²SCAN", "program": "our DFT code", "energy_above_hull_meV_per_atom": 12, "magnetic_order": "none"}, "notes_on_the_results": {"notes": ["Part of Pb 6p lies far down, among the s bands, which pull its lower mark down to −13.6 eV, and can pull its centre too, which comes out at −3.77 eV, so neither is given as a value."]}, "run_times": {"this_property": ["Our DFT code, r²SCAN single point with density of states (22 atoms, 147 k-points, 675-point k-mesh for the density of states): 37 s on 16 vCPUs (AMD EPYC)."]}}